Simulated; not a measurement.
{"formula": "NaNpF4", "space_group": "I4_1/amd", "property": "refractive index and optical absorption", "method": {"name": "r²SCAN by independent particles, moved to HSE06's gap, without excitons, local fields, phonons or spin–orbit coupling", "program": "dft", "known_error": "We have no test on magnets, and in our tests on 54 other crystals with direct gaps over 1.2 eV, it missed the refractive index measured below the gap by 3% on average."}, "notes": ["Spin–orbit coupling, which is left out, splits a partly filled f shell, and may change the gap and this spectrum markedly.", "The onsets share the error of HSE06's gap. We have no test on such magnets, and in our tests on four magnetic dioxides of actinides HSE06 missed the measured gap by 0.3 eV on average.", "Coordinates of k are in the reciprocal axes of the conventional cell.", "The remaining notes are on the crystal's structure and ground state.", "A partly filled 5f shell has several states in r²SCAN, and a calculation can end in one that is up to 0.1 eV per atom above the lowest, with another gap and another ranking of the magnetic orders.", "The ground state's moments on neptunium are the spins alone, without the orbital moments that spin–orbit coupling brings. The real moments on neptunium, and their order, may be quite different, or they may vanish.", "r²SCAN puts the filled 5f levels of neptunium too high and the empty ones too low, so the real gap may be much wider than r²SCAN's, as it was by 1.5 to 2 eV in our tests of three dioxides.", "With spin–orbit coupling a gap in r²SCAN is usually too narrow, so it needn't be nearer the real one than the gap without.", "r²SCAN can choose the wrong magnetic order, or give one to a crystal that really has none."], "caution": "Some of these results are doubtful; see the notes after them.", "structure": {"origin_choice": 2, "cell": {"a": 5.572, "c": 11.323}, "sites": [["Na", "4a", 0, 0.75, 0.125], ["Np", "4b", 0, 0.25, 0.375], ["F", "16f", 0.2589, 0, 0]], "relaxed_in": "r²SCAN", "starting_structure": "a calculated one from the Alexandria database"}, "values": {"refractive_index_at_long_wavelengths": 1.55, "electronic_permittivity": 2.4, "refractive_index_at_589_nm": 1.57, "refractive_index_at_589_nm_by_polarisation": {"across c": 1.55, "along c": 1.6}, "birefringence_at_long_wavelengths": 0.039, "birefringence_at_589_nm": 0.048, "abbe_number": 42, "onset_of_direct_absorption_at_1_per_μm_eV": 4.05, "onset_above_band_gap_eV": 0.58, "onset_of_direct_absorption_at_10_per_μm_eV": 4.42, "direct_absorption_at_589_nm_per_μm": 0, "efficiency_of_an_ideal_solar_cell_0.5_μm_thick_by_direct_absorption_percent": 0.3}, "ground_state": {"method": "r²SCAN", "program": "dft", "energy_above_hull_meV_per_atom": 42, "magnetic_order": "antiferromagnetic"}, "notes_on_the_results": {"notes": ["Every transition is moved up by 1.77 eV, which makes the least direct gap 3.50 eV, as in HSE06. The band gap in HSE06 is 3.47 eV, and without phonons nothing is absorbed between the two.", "The transition across r²SCAN's least direct gap, at the zone-boundary point k = (0.5, 0, 0.5), is forbidden or nearly so: its Kane energy 2|p|²/m is under 0.01 eV. No transition at that point up to 3.0 eV higher has a mean Kane energy of 1 eV.", "Direct absorption that is under 1 per μm, but can still matter in a thick piece, begins at the least direct gap of 3.50 eV.", "Some polarisation reaches 1 per μm at 3.50 eV, but from 3.56 to 4.01 eV none does, and only at 4.41 eV do they all. By axis, it is first reached at 4.41 eV across c and 3.50 eV along c. In between, the strongest absorption falls back to 0.00 per μm, at 3.74 eV.", "Up to 11 eV, the mean ε₂, smoothed by 0.1 eV, has 6 peaks, of which the lowest in energy and the most prominent are 0.57 at 4.5 eV, 0.93 at 5.2 eV, 0.53 at 8.6 eV and 0.63 at 9.3 eV.", "The shift exceeds the gap that it corrects, so the strength of the absorption near the edge is uncertain. Where that absorption is strong, the index is uncertain too, even at long wavelengths. In a magnet one shift for all transitions is crude, and those within an ion's own shell, which colour many such crystals, are missing. With Np, spin–orbit coupling could lower the edge by anything from almost nothing to about 1.2 eV, and no value from this spectrum is corrected for that. If p, d or f levels of Np form a band edge, spin–orbit coupling mixes them, which can brighten a weak or forbidden transition, though not one that parity forbids, and can shrink the spread between polarisations. r²SCAN misplaces the f levels of Np, so the transitions from or to them are unreliable.", "A weaker band lies below the main absorption, and the onset at 1 per μm may be either's.", "The remaining notes are on the crystal's structure and ground state.", "Another structure of this formula, one built by analogy with a form of NaPuF₄, in space group P1, lies 37 meV per atom below the crystal."]}, "run_times": {"this_property": ["HSE06 single point with band energies, 2 runs (12 atoms, 75 k-points, bands at 7 k-points, spin-polarised): 2.9 to 5.0 min each on 16 vCPUs.", "PBEsol+U single point, 2 runs (12 atoms, 16 k-points, spin-polarised): 9 s each on 4 vCPUs (Intel Xeon).", "PBEsol+U search for the lowest filling of the orbitals (12 atoms, 16 k-points, spin-polarised, light settings): 22 s on 4 vCPUs (Intel Xeon).", "r²SCAN single point with independent-particle optics, 2 runs (12 atoms, 245 k-points, spin-polarised): 2.2 min (1 k-point for the optics, 42 empty bands) and 18 min (62 empty bands, k·p interpolation between the k-points) on 4 vCPUs (Intel Xeon).", "Together these used 3.5 vCPU-hours."]}}